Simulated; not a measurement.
{"formula": "Li2Ba4Cd3As6", "space_group": "Cmcm", "property": "relaxed structure and formation energy", "method": {"name": "r²SCAN+rVV10", "program": "dft"}, "notes": ["A learned potential took the relaxation's first steps, and DFT finished it. No distortion of lower symmetry was looked for, except any that an order of spins or orbitals brings, so the crystal may be unstable against one.", "The hull is built from a list of measured and predicted phases of these elements, in the same method. Most of those were relaxed by a learned potential and then loosely by DFT, which in a few left the potential's cell as it was.", "A label such as Li1 counts that element's sites, in the structure's order.", "The formation energy is relative to bcc Li, bcc Ba, hcp Cd and grey As.", "Our list of phases has no other structure of this formula, so none was compared."], "caution": "Some of these results are doubtful; see the notes after them.", "structure": {"cell": {"a": 4.599, "b": 20.322, "c": 17.131}, "sites": [["Li", "4c", 0, 0.0639, 0.25], ["Li", "4c", 0, 0.3505, 0.25], ["Ba", "8f", 0, 0.3268, 0.5696], ["Ba", "8f", 0, 0.4836, 0.1217], ["Cd", "4c", 0, 0.2041, 0.25], ["Cd", "8f", 0, 0.1488, 0.6235], ["As", "4c", 0, 0.6201, 0.25], ["As", "4c", 0, 0.9319, 0.25], ["As", "8f", 0, 0.0606, 0.0129], ["As", "8f", 0, 0.2809, 0.1177]], "relaxed_in": "r²SCAN+rVV10", "before_relaxation": {"source": "a calculated one from the Materials Project", "space_group": "Cmcm", "cell": {"a": 4.664, "b": 20.636, "c": 17.375}, "sites": [["Li", "4c", 0, 0.0639, 0.25], ["Li", "4c", 0, 0.3509, 0.25], ["Ba", "8f", 0, 0.3268, 0.5697], ["Ba", "8f", 0, 0.4834, 0.1216], ["Cd", "4c", 0, 0.2039, 0.25], ["Cd", "8f", 0, 0.149, 0.6234], ["As", "4c", 0, 0.6195, 0.25], ["As", "4c", 0, 0.9319, 0.25], ["As", "8f", 0, 0.0603, 0.0133], ["As", "8f", 0, 0.2804, 0.1176]]}}, "values": {"formation_energy_eV_per_atom": -1.029, "energy_above_hull_meV_per_atom": 0, "cohesive_energy_eV_per_atom": 3.33, "band_gap_eV": 0.66, "gap_is_direct": false, "least_direct_gap_eV": 0.69, "density_g_per_cm3": 5.6, "volume_Å3_per_atom": 26.68, "magnetic_order": "none", "dimensions_of_bonding": 3, "is_polar": false, "nearest_neighbours_Å": {"As–As": 2.5, "Li–As": 2.57, "Cd–As": 2.71, "Ba–As": 3.27}, "neighbours": {"Li1": "3 As (2 at 2.57 and 1 at 2.68 Å) and 1 Cd at 2.85 Å [LiAs₃, flat, with angles of 116 and 127°]", "Li2": "4 As (2 at 2.67 and 2 at 2.83 Å) and 5 Cd (1 at 2.98 and 4 at 3.16 Å) [LiAs₄ tetrahedron, angles 108 to 116°]", "Ba1": "6 As at 3.27 to 3.39 Å [BaAs₆ octahedron, angles 85 to 93°]", "Ba2": "7 As (4 at 3.35, 2 at 3.38 and 1 at 3.54 Å), 3 Li (1 at 3.49 and 2 at 3.58 Å) and 2 Cd at 3.54 Å [1 more As at 4.12 Å]", "Cd1": "4 As (2 at 2.75 and 2 at 2.86 Å) and 2 Li at 2.85 and 2.98 Å [CdAs₄ tetrahedron]", "Cd2": "4 As (2 at 2.71, 1 at 2.72 and 1 at 2.95 Å) and 2 Li at 3.16 Å [CdAs₄ tetrahedron, angles 105 to 116°]", "As1": "2 Li at 2.57 Å (127° apart), 2 Cd at 2.86 Å and 4 Ba (2 at 3.27 and 2 at 3.54 Å)", "As2": "3 Li (1 at 2.68 and 2 at 2.83 Å), 2 Cd at 2.72 Å and 4 Ba at 3.35 Å", "As3": "1 As at 2.50 Å, 1 Cd at 2.95 Å (As–As–Cd 117°) and 6 Ba (2 at 3.35, 2 at 3.38 and 2 at 3.39 Å)", "As4": "1 Li at 2.67 Å, 3 Cd (2 at 2.71 and 1 at 2.75 Å) and 3 Ba (2 at 3.28 and 1 at 3.34 Å)"}, "shortest_distances_of_other_pairs_Å": {"Ba–Ba": 3.95}, "lowest_mixture_of_other_formulas": [{"formula": "Ba3Cd2As4", "space_group": "C2/m", "share_of_atoms": 0.6, "formation_energy_eV_per_atom": -1.058, "structure_is_from": "the Materials Project"}, {"formula": "Li2BaCdAs2", "space_group": "P6_3mc", "share_of_atoms": 0.4, "formation_energy_eV_per_atom": -0.941, "structure_is_from": "our own calculations"}], "energy_above_that_mixture_meV_per_atom": -18}, "notes_on_the_results": {"notes": ["With a gap as narrow as this crystal's, r²SCAN+rVV10 can put the wrong valley lowest, as it does in Ge.", "Through its 3 As, Li1 shares edges with 4 Ba and 1 Cd, and corners with 4 Li (Li–As–Li 126 to 127°), 4 Ba and 4 Cd. Through its 4 As, Li2 shares edges with 2 Ba and 5 Cd, and corners with 4 Li (Li–As–Li 109 to 126°) and 10 Ba. Through its 6 As, Ba1 shares a face with 1 Ba, edges with 5 Ba and 5 Cd, and corners with 5 Li, 6 Ba (Ba–As–Ba 129 to 148°) and 3 Cd. Through its 7 As, Ba2 shares faces with 5 Ba, edges with 3 Li, 3 Ba and 2 Cd, and corners with 2 Li, 7 Ba and 6 Cd. Through its 4 As, Cd1 shares edges with 2 Li and 4 Ba, and corners with 2 Li, 6 Ba and 6 Cd (Cd–As–Cd 106 to 107°). Through its 4 As, Cd2 shares edges with 2 Li and 5 Ba, and corners with 1 Li, 6 Ba and 5 Cd (Cd–As–Cd 106 to 116°).", "The relaxed crystal is itself among the listed phases, one from the Materials Project, and the Materials Project or the COD lists a sample in its space group.", "No moments survive from a start with parallel spins.", "The band gap is indirect, from the zone-boundary point k = (0, 1, 0) to a point near k = (0, 0.57, 0). At their nearest, the two edges' k-points lie 0.13 Å⁻¹ apart. The least direct gap lies at a point near k = (0, 1, 0.33). Here k is in the reciprocal axes of the conventional cell.", "At its size, the gap in r²SCAN+rVV10 is typically 20 to 40% too narrow, by our tests, and can be under half the real one."], "on_the_method": {"known_error": "On compounds with a large volume per atom in our tests, it missed measured formation enthalpies by 0.06 eV per atom and volumes by 1.7% on average. Its competing phases and elements may have used any of our builds. Put on one zero, their energies agreed within 0.13 meV per atom in nine of ten, but about one magnetic run in fifty ended in another state."}}, "run_times": {"relaxation_and_ground_state": ["The learned potential PET-MAD, first guess at the structure, which DFT may not use (30 atoms): 12 s on 4 vCPUs (AMD EPYC).", "r²SCAN+rVV10 single point, 3 runs (30 atoms): from 15 s (12 k-points, spin-polarised) to 27 s (80 k-points) on 16 vCPUs, summing to 64 s.", "r²SCAN+rVV10 relaxation (30 atoms, 40 k-points, 6 steps): 33 s on 16 vCPUs (AMD EPYC).", "r²SCAN+rVV10 single point with band energies, 4 runs (30 atoms, 40 k-points): from 24 s (bands at 14 k-points) to 51 s (bands at 45 k-points) on 16 vCPUs (AMD EPYC), summing to 2.1 min.", "Together these used 60 vCPU-minutes."]}}